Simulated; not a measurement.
{"formula": "C10H8AgClN2", "space_group": "C2/c", "property": "phonon spectrum", "method": {"name": "harmonic phonons by finite displacements in r²SCAN+rVV10", "program": "Our DFT code for the forces and phonopy 4.13 for the interpolation, with our own scripts for the force constants and sums", "known_error": "In our tests of r²SCAN, 11 of 136 crystals with a measured structure had an imaginary mode, and in 7 crystals whose lowest mode was at 20i to 73i cm⁻¹, VASP's lay within 9 cm⁻¹ of it."}, "notes": ["The LO–TO splitting is from Born charges and ε∞ found by perturbation theory in our DFT code with r²SCAN.", "The zone's boundary is listed only where a wave doubles the cell.", "A negative frequency is an imaginary one.", "Wavevectors q are in the reciprocal axes of the conventional cell.", "The remaining notes are on the crystal's structure and ground state.", "r²SCAN+rVV10 puts Cu's and Ag's filled d levels too high, so such a compound's gap is typically 0.6 to 1.1 eV too narrow, and can close."], "caution": "Some of these results are doubtful; see the notes after them.", "structure": {"cell": {"a": 12.827, "b": 13.328, "c": 5.833, "beta": 116.54}, "sites": [["Ag", "4e", 0, 0.0822, 0.25], ["C", "8f", 0.064, 0.3648, 0.3128], ["C", "8f", 0.1256, 0.3988, 0.1821], ["C", "8f", 0.1285, 0.3368, 0.5687], ["C", "8f", 0.2458, 0.4059, 0.3103], ["C", "8f", 0.2487, 0.3467, 0.6828], ["N", "8f", 0.1929, 0.1186, 0.4422], ["H", "8f", 0.0803, 0.4229, -0.0158], ["H", "8f", 0.086, 0.3039, 0.6749], ["H", "8f", 0.198, 0.1729, 0.1178], ["H", "8f", 0.2034, 0.068, 0.7849], ["Cl", "4e", 0, 0.8798, 0.25]], "relaxed_in": "r²SCAN+rVV10", "starting_structure": "a measured one from the Crystallography Open Database"}, "values": {"has_imaginary_modes": null, "highest_frequency_cm-1": 3179, "optical_frequencies_at_gamma_cm-1": [6, 35, 46, 52, 54, 63, 103, 105, 108, 118, 121, 125, 126, 128, 129, 140, 143, 151, 158, 163, 165, 179, 179, 187, 196, 197, 197, 279, 298, 342, 344, 379, 379, 405, 414, 415, 418, 516, 516, 572, 580, 634, 635, 670, 670, 678, 678, 754, 754, 762, 764, 780, 781, 818, 823, 864, 867, 901, 903, 908, 915, 983, 984, 987, 989, 1018, 1019, 1019, 1021, 1024, 1025, 1032, 1034, 1057, 1058, 1090, 1092, 1093, 1093, 1111, 1113, 1113, 1114, 1243, 1244, 1246, 1249, 1286, 1290, 1305, 1308, 1319, 1320, 1345, 1347, 1356, 1356, 1438, 1441, 1449, 1451, 1508, 1511, 1532, 1533, 1555, 1556, 1584, 1585, 1630, 1631, 1631, 1631, 3146, 3146, 3146, 3147, 3160, 3160, 3161, 3161, 3165, 3165, 3166, 3166, 3177, 3178, 3178, 3179], "frequencies_at_zone_boundary_cm-1": {"q = (1, 0, 0)": [-16, 19, 24, 29, 37, 48, 53, 56, 73, 87, 97, 107, 111, 118, 120, 130, 132, 133, 140, 146, 161, 162, 163, 169, 176, 184, 185, 192, 197, 200, 287, 289, 342, 344, 379, 380, 409, 410, 413, 421, 515, 523, 574, 576, 634, 634, 670, 670, 678, 678, 753, 754, 761, 765, 780, 781, 821, 824, 865, 865, 899, 905, 912, 913, 982, 987, 987, 988, 1018, 1019, 1020, 1021, 1024, 1026, 1032, 1034, 1057, 1058, 1090, 1091, 1092, 1094, 1112, 1112, 1114, 1114, 1242, 1244, 1248, 1248, 1287, 1290, 1305, 1308, 1319, 1320, 1345, 1347, 1356, 1356, 1439, 1440, 1448, 1452, 1508, 1511, 1531, 1533, 1554, 1557, 1584, 1585, 1628, 1630, 1631, 1635, 3146, 3146, 3146, 3147, 3160, 3160, 3161, 3161, 3165, 3166, 3166, 3166, 3177, 3178, 3178, 3179], "q = (1/2, 1/2, 0)": [21, 22, 29, 44, 54, 63, 64, 84, 91, 95, 113, 117, 118, 121, 127, 128, 135, 136, 140, 141, 144, 146, 155, 157, 167, 169, 172, 176, 188, 189, 287, 298, 356, 358, 379, 380, 407, 411, 417, 418, 514, 519, 574, 578, 632, 632, 670, 670, 678, 678, 753, 754, 762, 765, 780, 781, 820, 823, 865, 867, 900, 905, 910, 913, 983, 985, 988, 988, 1018, 1018, 1019, 1021, 1025, 1026, 1033, 1034, 1059, 1059, 1091, 1091, 1092, 1093, 1111, 1112, 1114, 1114, 1243, 1244, 1248, 1249, 1286, 1290, 1305, 1308, 1318, 1319, 1345, 1347, 1356, 1356, 1439, 1440, 1450, 1451, 1509, 1512, 1531, 1533, 1555, 1555, 1585, 1585, 1629, 1630, 1631, 1634, 3146, 3146, 3146, 3147, 3160, 3160, 3161, 3161, 3165, 3166, 3166, 3166, 3177, 3178, 3178, 3178], "q = (0, 0, 1/2)": [35, 35, 44, 44, 65, 65, 74, 74, 78, 78, 108, 108, 119, 119, 123, 123, 135, 135, 137, 137, 143, 143, 152, 152, 168, 168, 178, 178, 192, 192, 297, 297, 355, 355, 389, 389, 392, 392, 396, 396, 523, 523, 589, 589, 631, 631, 672, 672, 685, 685, 759, 759, 775, 775, 779, 779, 842, 842, 877, 877, 881, 881, 890, 890, 1001, 1001, 1002, 1002, 1010, 1010, 1011, 1011, 1021, 1021, 1026, 1026, 1058, 1058, 1087, 1087, 1089, 1089, 1117, 1117, 1119, 1119, 1235, 1235, 1238, 1238, 1288, 1288, 1306, 1306, 1317, 1317, 1347, 1347, 1361, 1361, 1442, 1442, 1454, 1454, 1507, 1507, 1530, 1530, 1557, 1557, 1587, 1587, 1628, 1628, 1631, 1631, 3146, 3146, 3146, 3146, 3160, 3160, 3161, 3161, 3165, 3165, 3166, 3166, 3177, 3177, 3178, 3178], "q = (1/2, 1/2, 1/2)": [37, 39, 43, 43, 48, 53, 70, 86, 91, 93, 98, 105, 110, 110, 119, 124, 127, 129, 132, 135, 142, 145, 148, 158, 181, 182, 187, 194, 201, 204, 289, 298, 342, 343, 388, 390, 390, 393, 394, 398, 522, 525, 587, 592, 634, 635, 671, 672, 684, 688, 758, 758, 774, 775, 778, 779, 842, 843, 877, 878, 881, 881, 889, 892, 1000, 1000, 1002, 1003, 1009, 1010, 1011, 1013, 1023, 1023, 1023, 1024, 1056, 1058, 1087, 1087, 1088, 1089, 1116, 1118, 1119, 1120, 1234, 1236, 1238, 1238, 1288, 1288, 1306, 1306, 1317, 1317, 1347, 1348, 1358, 1359, 1442, 1444, 1452, 1454, 1507, 1508, 1529, 1530, 1558, 1559, 1585, 1585, 1628, 1629, 1631, 1631, 3146, 3146, 3146, 3147, 3160, 3161, 3161, 3161, 3165, 3165, 3166, 3167, 3177, 3177, 3178, 3178], "q = (1, 0, 1/2)": [38, 38, 46, 46, 70, 70, 76, 76, 79, 79, 104, 104, 113, 113, 124, 124, 132, 132, 137, 137, 142, 142, 161, 161, 163, 163, 179, 179, 190, 190, 299, 299, 355, 355, 389, 389, 391, 391, 397, 397, 523, 523, 589, 589, 631, 631, 672, 672, 685, 685, 759, 759, 775, 775, 779, 779, 842, 842, 877, 877, 881, 881, 890, 890, 1001, 1001, 1002, 1002, 1010, 1010, 1011, 1011, 1021, 1021, 1026, 1026, 1057, 1057, 1087, 1087, 1089, 1089, 1117, 1117, 1119, 1119, 1235, 1235, 1238, 1238, 1288, 1288, 1306, 1306, 1317, 1317, 1347, 1347, 1361, 1361, 1442, 1442, 1454, 1454, 1507, 1507, 1530, 1530, 1557, 1557, 1587, 1587, 1628, 1628, 1631, 1631, 3146, 3146, 3146, 3146, 3160, 3160, 3161, 3161, 3165, 3165, 3166, 3166, 3177, 3177, 3178, 3178]}, "dispersion_cm-1": {"(ζ, 0, 0)": {"ζ = 0": [0, 0, 0, 6, 35, 46, 52, 54, 63, 103, 105, 108, 118, 121, 126, 128, 129, "…", 3166, 3178, 3178, 3178, 3179], "ζ = 1/2*": [17, 21, 23, 43, 56, 59, 66, 88, 95, 103, 105, 116, 119, 121, 126, "…", 3166, 3177, 3178, 3178, 3179], "ζ = 1": [-16, 19, 23, 29, 37, 48, 53, 56, 73, 87, 97, 107, 111, 118, 120, "…", 3166, 3177, 3178, 3179, 3179]}, "(0, ζ, 0)": {"ζ = 0": [0, 0, 0, 6, 35, 46, 52, 54, 63, 103, 105, 108, 118, 121, 125, 126, 129, "…", 3166, 3177, 3178, 3178, 3179], "ζ = 1/2*": [-14, 13, 16, 32, 34, 48, 52, 62, 62, 83, 103, 107, 119, 120, 123, "…", 3166, 3177, 3178, 3178, 3179], "ζ = 1": [-16, 19, 23, 29, 37, 48, 53, 56, 73, 87, 97, 107, 111, 118, 120, "…", 3166, 3177, 3178, 3179, 3179]}, "(0, 0, ζ)": {"ζ = 0": [0, 0, 0, 6, 35, 46, 54, 58, 63, 103, 105, 108, 118, 124, 126, 128, 129, "…", 3166, 3177, 3178, 3178, 3179], "ζ = 1/24*": [-4, 6, 13, 13, 36, 46, 54, 58, 64, 103, 104, 109, 118, 124, 127, "…", 3166, 3177, 3178, 3178, 3179], "ζ = 1/4*": [13, 32, 37, 42, 44, 57, 72, 73, 75, 98, 103, 114, 115, 122, 127, "…", 3167, 3177, 3178, 3178, 3178], "ζ = 1/2": [35, 35, 44, 44, 65, 65, 74, 74, 78, 78, 108, 108, 119, 119, 123, 123, 135, 135, 137, 137, 143, 143, 152, 152, 168, 168, 178, 178, 192, 192, "…", 3161, 3161, 3165, 3165, 3166, 3166, 3177, 3177, 3178, 3178]}}, "density_of_states": {"bin_width_cm-1": 200, "percent_of_modes": [23, 6, 5, 9, 9, 14, 11, 9, 3, 0, 0, 0, 0, 0, 0, 12], "percent_imaginary": "<0.1"}, "mean_frequency_cm-1": null, "zero_point_energy_meV_per_atom": null, "vibrational_entropy_J_per_K_mol_atoms": null, "isochoric_heat_capacity_J_per_K_mol_atoms": null}, "ground_state": {"method": "r²SCAN+rVV10", "program": "our DFT code", "energy_above_hull_meV_per_atom": 236, "magnetic_order": "none"}, "notes_on_the_results": {"notes": ["The force constants are from frozen waves at 6 distinct wavevectors, on a superlattice that is at least 11 Å across. One more wave was calculated, where the interpolation was imaginary.", "It isn't settled whether any mode is imaginary. The lowest calculated mode is 16i cm⁻¹ at the zone-boundary point q = (1, 0, 0). That mode's stiffness is within the calculation's noise of zero. It has 39% of its kinetic energy on C, 38% on Ag and 10% on Cl.", "The optical frequencies at Γ are without the shift of the longitudinal modes, which takes none above the highest.", "The sums over the modes don't count as values, since they need every mode to be real, which is in doubt. With every imaginary mode taken as a real one of the same size, the sums over the zone give a mean frequency of 1072 cm⁻¹, a zero-point energy of 199.4 meV per atom, and at 298 K an entropy of 11.7 and a heat capacity of 9.7 J/(K·mol of atoms). The lowest gap in the spectrum runs from 204 to 279 cm⁻¹.", "The dispersion's lines are in the reciprocal axes of the conventional cell, and run from Γ up to the wave that doubles the primitive cell. A point with * is interpolated, which is least sure for the lowest branches, and can make a real mode imaginary. At ζ = 0 the longitudinal modes have their shift for that direction. Here the interpolation may well make the lowest modes too soft. Only the lowest and the highest modes are listed, and … stands for the rest."]}, "run_times": {"this_property": ["Our DFT code, r²SCAN+rVV10 single point, 373 runs: from 15 s (44 atoms, 64 k-points) to 1.7 min (132 atoms, 20 k-points) on 16 vCPUs (Intel Xeon), summing to 5.0 h.", "Our DFT code, r²SCAN DFPT permittivity and Born charges with their ground state (44 atoms, 45 k-points, further k-points of its own for the field's response): 78 s on 16 vCPUs (Intel Xeon).", "phonopy, phonon spectrum and thermal properties from given force constants (44 atoms): 21 s on 4 vCPUs (AMD EPYC).", "phonopy, phonon density of states from given force constants (44 atoms): 7 s on 4 vCPUs (AMD EPYC).", "phonopy, phonon dispersion from given force constants (44 atoms): 3 s on 4 vCPUs (AMD EPYC).", "Together these used 80 vCPU-hours."]}}